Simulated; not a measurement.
{"material": "amorphous Mg₀.₆B₀.₄O₁.₂ on Si", "family": "amorphous insulators on silicon, germanium and other cubic channels", "design": {"channel": "Si", "host": "Mg", "guest": "B", "share": 0.4, "nitrogen": 0}, "what": "one periodic stack of amorphous Mg₀.₆B₀.₄O₁.₂ and Si(001), with two interfaces", "formula": "Mg39B26O94Si88", "method": "A stack is periodic, with two abrupt interfaces on Si(001), and has no native oxide, interlayer, hydrogen or fixed charge. The insulator has just enough extra anions to take the electrons of the faces' cut bonds. The insulator was melted and quenched between the faces by the learned potential PET-MAD, with every mass set to 25 u, under restraints that keep the channel whole, its back bonds free of anions, the anions apart and the film unpolarised. Then r²SCAN relaxed it for up to about eight steps at one k-point, with the channel's inner planes held, and lined up the two sides by the potentials at their atoms. The insulator's edges are medians over 6 cells of the glass alone, which PET-MAD quenched and r²SCAN relaxed. They are from PBE0 with 1/ε∞ of exact exchange, in one snapshot of PET-MAD's zero-point and 300 K vibrations. The channel's edges are HSE06's at r²SCAN's lattice, with the valence edge raised as spin–orbit coupling raises r²SCAN's. The code is our DFT code, but for the channel's lattice and spin–orbit shift and the glass's ε∞, which are VASP's.", "check_against_measurements": {"summary": "This method failed its check, against internal photoemission from one group on 12 channels and photoemission from seven groups on silicon. Between channels, a change in the insulator's conduction edge over the channel's valence edge was 0.68 eV off (root mean square), where 0.5 was allowed and predicting no change gives 0.70. A change of insulator was 0.69 eV off for electrons, against 0.64, and 0.87 for holes, against 0.92. Without silica, both were about twice as far off as predicting no change. Against internal photoemission, the conduction edges of insulators other than silica lay 0.5 eV too low on silicon, on average, and 0.5 eV too high on germanium. Barriers for holes were 0.7 eV too high on average, and Al₂O₃'s and HfO₂'s on silicon 0.9 to 2.3 eV too high. Nine of the alloy channels weren't compared, SiGe among them. The channel's gap, which the barrier for electrons subtracts, is unchecked, as are the density, the permittivity and the bonds.", "properties": {}}, "caveats": ["The potential feels no long-range field, and it sets where the ions near the interface end up, and so the interface's dipole. Melting eight pairs again in r²SCAN moved their mean barriers by up to 0.7 eV, and the standard errors leave that out.", "A stack has a gap if r²SCAN gives it over 0.3 eV at its one k-point. The others are averaged in, and the mean is unsound if they are the majority.", "By our own rule, a cell is partly crystallised if its cations' strongest Bragg peak is over half a perfect crystal's. Glassy ones have 0.15 to 0.4 of it, and some lie between.", "The hybrid's gaps of these glasses can miss those of real films by about 2 eV either way. Silica's is 9.9 eV against a measured 8.9 (Afanas'ev and Stesmans, 2000)."], "against_photoemission": "This very pair wasn't compared. In the check's MgO on Si, the insulator's conduction edge over the channel's valence edge is 0.80 eV below one group's measured value, and the barrier for holes is 0.31 eV above what follows from that group's gap of the insulator. This design may miss by another amount.", "this_stack": {"electron_barrier_ev": 1.999, "hole_barrier_ev": 4.386, "r2scan_gap_at_one_k_point_ev": 1.192}, "mean_of_all_stacks": {"electron_barrier_ev": 1.931, "hole_barrier_ev": 4.452, "percent_with_a_gap": 100.0}, "partly_crystallised": false, "strongest_bragg_peak_of_the_cations": 0.155, "mean_atom_of_the_channel_faces": {"bonds_to_insulator_anions": 2.0, "bonds_to_insulator_cations": 0.062, "bonds_along_the_face": 0.0, "share_with_under_four_bonds": 0.0}, "largest_force_left_ev_angstrom": 0.414, "quench_ps": 14.4, "structure_from_learned_potential": {"lattice_angstrom": [[10.88, 0.0, 0.0], [0.0, 10.88, 0.0], [0.0, 0.0, 32.857]], "sites_fractional": [["Si", 0.9793, 0.9861, 0.4167], ["Si", 0.2573, 0.2596, 0.408], ["Si", 0.0009, 0.4912, 0.4123], ["Si", 0.2907, 0.788, 0.4176], ["Si", 0.4972, 0.9917, 0.4071], ["Si", 0.6998, 0.1972, 0.4149], ["Si", 0.4556, 0.4722, 0.4185], ["Si", 0.7821, 0.7669, 0.4218], ["Si", 0.1239, 0.376, 0.3686], ["Si", 0.3724, 0.1215, 0.3688], ["Si", 0.1292, 0.8781, 0.3772], ["Si", 0.3751, 0.6287, 0.3752], ["Si", 0.6126, 0.3681, 0.3777], ["Si", 0.8646, 0.1185, 0.3739], ["Si", 0.6342, 0.862, 0.3743], ["Si", 0.8725, 0.6233, 0.3749], ["Si", 0.9931, 0.246, 0.3318], ["Si", 0.2443, 0.9967, 0.3306], ["Si", 0.0025, 0.7489, 0.3338], ["Si", 0.2517, 0.5054, 0.3309], ["Si", 0.499, 0.2509, 0.3306], ["Si", 0.7474, 0.9941, 0.3309], ["Si", 0.5029, 0.7458, 0.3321], ["Si", 0.7441, 0.4962, 0.3343], ["Si", 0.125, 0.125, 0.2897], ["Si", 0.375, 0.375, 0.2897], ["Si", 0.125, 0.625, 0.2897], ["Si", 0.375, 0.875, 0.2897], ["Si", 0.625, 0.125, 0.2897], ["Si", 0.875, 0.375, 0.2897], ["Si", 0.625, 0.625, 0.2897], ["Si", 0.875, 0.875, 0.2897], ["Si", 0.0, 0.0, 0.2483], ["Si", 0.25, 0.25, 0.2483], ["Si", 0.0, 0.5, 0.2483], ["Si", 0.25, 0.75, 0.2483], ["Si", 0.5, 0.0, 0.2483], ["Si", 0.75, 0.25, 0.2483], ["Si", 0.5, 0.5, 0.2483], ["Si", 0.75, 0.75, 0.2483], ["Si", 0.125, 0.375, 0.2069], ["Si", 0.375, 0.125, 0.2069], ["Si", 0.125, 0.875, 0.2069], ["Si", 0.375, 0.625, 0.2069], ["Si", 0.625, 0.375, 0.2069], ["Si", 0.875, 0.125, 0.2069], ["Si", 0.625, 0.875, 0.2069], ["Si", 0.875, 0.625, 0.2069], ["Si", 0.0, 0.25, 0.1656], ["Si", 0.25, 0.0, 0.1656], ["Si", 0.0, 0.75, 0.1656], ["Si", 0.25, 0.5, 0.1656], ["Si", 0.5, 0.25, 0.1656], ["Si", 0.75, 0.0, 0.1656], ["Si", 0.5, 0.75, 0.1656], ["Si", 0.75, 0.5, 0.1656], ["Si", 0.125, 0.125, 0.1242], ["Si", 0.375, 0.375, 0.1242], ["Si", 0.125, 0.625, 0.1242], ["Si", 0.375, 0.875, 0.1242], ["Si", 0.625, 0.125, 0.1242], ["Si", 0.875, 0.375, 0.1242], ["Si", 0.625, 0.625, 0.1242], ["Si", 0.875, 0.875, 0.1242], ["Si", 0.9934, 0.0065, 0.0835], ["Si", 0.2438, 0.2577, 0.0811], ["Si", 0.0015, 0.4994, 0.0805], ["Si", 0.2465, 0.755, 0.0848], ["Si", 0.4988, 0.0022, 0.0851], ["Si", 0.7403, 0.2583, 0.0828], ["Si", 0.5014, 0.498, 0.0821], ["Si", 0.7532, 0.7477, 0.0818], ["Si", 0.1272, 0.3821, 0.0342], ["Si", 0.374, 0.1282, 0.045], ["Si", 0.1218, 0.884, 0.0447], ["Si", 0.3732, 0.6285, 0.0455], ["Si", 0.6199, 0.3784, 0.0363], ["Si", 0.8651, 0.1325, 0.0435], ["Si", 0.6303, 0.8844, 0.0445], ["Si", 0.8764, 0.6241, 0.0382], ["Si", 0.9678, 0.2666, 0.0001], ["Si", 0.2657, 0.9901, 0.0045], ["Si", 0.0216, 0.7466, 0.0025], ["Si", 0.2402, 0.5454, 0.9965], ["Si", 0.5046, 0.2246, 0.9992], ["Si", 0.7248, 0.0285, 0.0006], ["Si", 0.4817, 0.7773, 0.0095], ["Si", 0.7666, 0.4859, 0.9939], ["Mg", 0.0329, 0.7563, 0.9128], ["O", 0.789, 0.8282, 0.804], ["Mg", 0.9256, 0.1221, 0.7817], ["O", 0.0518, 0.624, 0.8073], ["O", 0.9003, 0.9579, 0.7572], ["Mg", 0.0161, 0.9839, 0.6409], ["O", 0.9556, 0.4891, 0.5385], ["O", 0.8424, 0.1953, 0.5744], ["O", 0.7749, 0.9718, 0.9581], ["B", 0.5032, 0.4006, 0.7798], ["O", 0.5619, 0.8965, 0.6485], ["B", 0.5978, 0.953, 0.6799], ["Mg", 0.3666, 0.8603, 0.9385], ["O", 0.6103, 0.4989, 0.6385], ["Mg", 0.175, 0.4943, 0.7864], ["B", 0.7146, 0.4561, 0.8061], ["O", 0.5232, 0.3803, 0.5395], ["B", 0.8252, 0.1775, 0.8613], ["Mg", 0.1736, 0.467, 0.6099], ["O", 0.903, 0.744, 0.7488], ["B", 0.1834, 0.9037, 0.891], ["O", 0.301, 0.4324, 0.8764], ["B", 0.4259, 0.2945, 0.5379], ["O", 0.0236, 0.0531, 0.4593], ["B", 0.8641, 0.0764, 0.5758], ["O", 0.0608, 0.9343, 0.8939], ["O", 0.4569, 0.18, 0.552], ["O", 0.0896, 0.9805, 0.6972], ["O", 0.7778, 0.7391, 0.6667], ["Mg", 0.0724, 0.863, 0.7449], ["O", 0.868, 0.3737, 0.9808], ["O", 0.0887, 0.5809, 0.9036], ["O", 0.7325, 0.5538, 0.83], ["B", 0.1224, 0.5414, 0.7006], ["O", 0.4903, 0.6411, 0.6936], ["O", 0.9365, 0.7048, 0.5416], ["O", 0.8442, 0.9524, 0.6624], ["O", 0.2687, 0.0644, 0.5681], ["Mg", 0.5688, 0.4836, 0.7001], ["O", 0.958, 0.8037, 0.6289], ["O", 0.201, 0.5403, 0.4987], ["O", 0.1746, 0.5712, 0.6624], ["Mg", 0.8772, 0.667, 0.8183], ["O", 0.7823, 0.9776, 0.5725], ["O", 0.0565, 0.3437, 0.7688], ["O", 0.2487, 0.0201, 0.9567], ["O", 0.3652, 0.8723, 0.9998], ["B", 0.9919, 0.5986, 0.5566], ["Mg", 0.4476, 0.508, 0.8478], ["O", 0.3255, 0.5323, 0.9557], ["O", 0.2175, 0.8084, 0.7054], ["O", 0.4603, 0.9747, 0.5728], ["B", 0.1429, 0.7098, 0.8114], ["O", 0.0007, 0.5125, 0.705], ["O", 0.5947, 0.0936, 0.4296], ["O", 0.9762, 0.8231, 0.9634], ["O", 0.9889, 0.0304, 0.5829], ["O", 0.0719, 0.6005, 0.5878], ["Mg", 0.5962, 0.2965, 0.8719], ["O", 0.243, 0.7189, 0.4593], ["O", 0.759, 0.4743, 0.6894], ["B", 0.1005, 0.2777, 0.7999], ["Mg", 0.6382, 0.435, 0.5825], ["O", 0.4351, 0.6637, 0.8819], ["O", 0.908, 0.4544, 0.8933], ["B", 0.2298, 0.3344, 0.8643], ["O", 0.2181, 0.2305, 0.8865], ["Mg", 0.3177, 0.6573, 0.7002], ["B", 0.4729, 0.0399, 0.7839], ["O", 0.4853, 0.979, 0.9207], ["Mg", 0.9229, 0.353, 0.5802], ["B", 0.8549, 0.8292, 0.6532], ["O", 0.663, 0.5815, 0.5424], ["O", 0.4239, 0.25, 0.9586], ["O", 0.8828, 0.878, 0.4304], ["O", 0.0817, 0.157, 0.8074], ["O", 0.1719, 0.3517, 0.8269], ["O", 0.7979, 0.4234, 0.616], ["Mg", 0.9141, 0.8539, 0.5706], ["Mg", 0.3432, 0.1201, 0.916], ["O", 0.6369, 0.7278, 0.8897], ["O", 0.7448, 0.7079, 0.4639], ["O", 0.5071, 0.8257, 0.8377], ["Mg", 0.3694, 0.5059, 0.5174], ["B", 0.3589, 0.6355, 0.5806], ["O", 0.3087, 0.7306, 0.6009], ["Mg", 0.5992, 0.7003, 0.6497], ["B", 0.5275, 0.7425, 0.8677], ["O", 0.1015, 0.3241, 0.5835], ["Mg", 0.6494, 0.8784, 0.9256], ["Mg", 0.1334, 0.3823, 0.5228], ["Mg", 0.9458, 0.013, 0.936], ["O", 0.3164, 0.3305, 0.524], ["O", 0.7832, 0.4149, 0.7756], ["O", 0.13, 0.6467, 0.9886], ["B", 0.8245, 0.3631, 0.4586], ["O", 0.7606, 0.2526, 0.4568], ["B", 0.1738, 0.6136, 0.4671], ["Mg", 0.132, 0.7188, 0.627], ["Mg", 0.903, 0.2945, 0.9182], ["O", 0.1837, 0.193, 0.4444], ["O", 0.9043, 0.6665, 0.8802], ["O", 0.323, 0.5182, 0.5823], ["B", 0.5467, 0.0489, 0.8916], ["O", 0.491, 0.1552, 0.8792], ["O", 0.6186, 0.7434, 0.5893], ["O", 0.8351, 0.1997, 0.7359], ["Mg", 0.7507, 0.5619, 0.8911], ["Mg", 0.824, 0.6108, 0.5063], ["B", 0.7322, 0.4646, 0.6481], ["Mg", 0.6608, 0.9365, 0.8256], ["Mg", 0.1044, 0.0967, 0.8628], ["Mg", 0.2536, 0.6194, 0.8882], ["O", 0.2222, 0.7954, 0.9091], ["B", 0.5822, 0.6638, 0.5601], ["O", 0.7093, 0.548, 0.9534], ["O", 0.2044, 0.5525, 0.732], ["O", 0.6574, 0.003, 0.8795], ["O", 0.5996, 0.3818, 0.814], ["O", 0.1387, 0.8307, 0.7989], ["O", 0.9331, 0.3774, 0.4376], ["O", 0.9323, 0.1377, 0.8809], ["Mg", 0.3124, 0.9066, 0.5967], ["O", 0.7568, 0.2542, 0.8857], ["O", 0.1881, 0.9037, 0.6394], ["Mg", 0.3896, 0.3916, 0.9268], ["O", 0.2602, 0.9765, 0.869], ["O", 0.5452, 0.3587, 0.744], ["O", 0.5804, 0.0827, 0.7896], ["Mg", 0.9085, 0.3707, 0.7334], ["O", 0.52, 0.756, 0.9617], ["Mg", 0.6123, 0.4681, 0.4964], ["Mg", 0.8604, 0.625, 0.7044], ["Mg", 0.32, 0.8584, 0.8218], ["O", 0.3709, 0.9883, 0.7814], ["Mg", 0.6923, 0.2428, 0.7723], ["B", 0.3932, 0.0769, 0.5624], ["O", 0.6312, 0.0092, 0.7112], ["B", 0.0922, 0.1553, 0.4705], ["O", 0.4028, 0.4576, 0.7926], ["O", 0.0753, 0.2124, 0.5065], ["O", 0.4565, 0.6513, 0.5506], ["O", 0.9887, 0.1847, 0.9594], ["Mg", 0.6196, 0.924, 0.588], ["B", 0.1754, 0.9012, 0.6816], ["B", 0.8569, 0.844, 0.7696], ["O", 0.6175, 0.1289, 0.9888], ["O", 0.0755, 0.5877, 0.4418], ["O", 0.5417, 0.4482, 0.8975], ["O", 0.4779, 0.519, 0.4648], ["B", 0.9734, 0.5591, 0.8911], ["O", 0.7973, 0.1567, 0.8212], ["O", 0.354, 0.3619, 0.4255], ["Mg", 0.8104, 0.0418, 0.7112], ["Mg", 0.1158, 0.1547, 0.5618], ["Mg", 0.5415, 0.6033, 0.9315], ["O", 0.2541, 0.673, 0.8282], ["O", 0.7767, 0.4539, 0.4806], ["O", 0.3962, 0.8944, 0.4303]]}, "structure_after_r2scan": {"lattice_angstrom": [[10.88, 0.0, 0.0], [0.0, 10.88, 0.0], [0.0, 0.0, 32.857]], "sites_fractional": [["Si", 0.9791, 0.984, 0.4153], ["Si", 0.2626, 0.26, 0.408], ["Si", 0.9967, 0.4894, 0.4125], ["Si", 0.2877, 0.7841, 0.4151], ["Si", 0.4954, 0.9892, 0.4063], ["Si", 0.6968, 0.1959, 0.4152], ["Si", 0.4608, 0.4705, 0.4159], ["Si", 0.7876, 0.763, 0.4178], ["Si", 0.1262, 0.3762, 0.3701], ["Si", 0.373, 0.1214, 0.3685], ["Si", 0.1295, 0.8792, 0.3759], ["Si", 0.3762, 0.6267, 0.374], ["Si", 0.6151, 0.366, 0.3768], ["Si", 0.8628, 0.1185, 0.3745], ["Si", 0.6342, 0.8608, 0.3743], ["Si", 0.8775, 0.6219, 0.3724], ["Si", 0.9932, 0.2466, 0.3324], ["Si", 0.2451, 0.9977, 0.33], ["Si", 0.005, 0.7505, 0.3324], ["Si", 0.2508, 0.5045, 0.3306], ["Si", 0.4992, 0.2501, 0.33], ["Si", 0.7476, 0.9939, 0.3309], ["Si", 0.5032, 0.746, 0.3315], ["Si", 0.7449, 0.4949, 0.3333], ["Si", 0.125, 0.125, 0.2897], ["Si", 0.375, 0.375, 0.2897], ["Si", 0.125, 0.625, 0.2897], ["Si", 0.375, 0.875, 0.2897], ["Si", 0.625, 0.125, 0.2897], ["Si", 0.875, 0.375, 0.2897], ["Si", 0.625, 0.625, 0.2897], ["Si", 0.875, 0.875, 0.2897], ["Si", 0.0, 0.0, 0.2483], ["Si", 0.25, 0.25, 0.2483], ["Si", 0.0, 0.5, 0.2483], ["Si", 0.25, 0.75, 0.2483], ["Si", 0.5, 0.0, 0.2483], ["Si", 0.75, 0.25, 0.2483], ["Si", 0.5, 0.5, 0.2483], ["Si", 0.75, 0.75, 0.2483], ["Si", 0.125, 0.375, 0.2069], ["Si", 0.375, 0.125, 0.2069], ["Si", 0.125, 0.875, 0.2069], ["Si", 0.375, 0.625, 0.2069], ["Si", 0.625, 0.375, 0.2069], ["Si", 0.875, 0.125, 0.2069], ["Si", 0.625, 0.875, 0.2069], ["Si", 0.875, 0.625, 0.2069], ["Si", 0.0, 0.25, 0.1656], ["Si", 0.25, 0.0, 0.1656], ["Si", 0.0, 0.75, 0.1656], ["Si", 0.25, 0.5, 0.1656], ["Si", 0.5, 0.25, 0.1656], ["Si", 0.75, 0.0, 0.1656], ["Si", 0.5, 0.75, 0.1656], ["Si", 0.75, 0.5, 0.1656], ["Si", 0.125, 0.125, 0.1242], ["Si", 0.375, 0.375, 0.1242], ["Si", 0.125, 0.625, 0.1242], ["Si", 0.375, 0.875, 0.1242], ["Si", 0.625, 0.125, 0.1242], ["Si", 0.875, 0.375, 0.1242], ["Si", 0.625, 0.625, 0.1242], ["Si", 0.875, 0.875, 0.1242], ["Si", 0.9968, 0.0042, 0.0835], ["Si", 0.2462, 0.255, 0.0805], ["Si", 0.0026, 0.4983, 0.0802], ["Si", 0.2499, 0.7533, 0.0843], ["Si", 0.4987, 0.0029, 0.085], ["Si", 0.7417, 0.2573, 0.0827], ["Si", 0.5025, 0.4981, 0.0818], ["Si", 0.7535, 0.7473, 0.0816], ["Si", 0.1302, 0.3805, 0.0334], ["Si", 0.3763, 0.1264, 0.0431], ["Si", 0.1279, 0.8844, 0.044], ["Si", 0.3786, 0.6297, 0.0438], ["Si", 0.6221, 0.3785, 0.0359], ["Si", 0.8695, 0.1323, 0.044], ["Si", 0.6319, 0.8871, 0.0447], ["Si", 0.8769, 0.623, 0.0377], ["Si", 0.9706, 0.265, 0.9996], ["Si", 0.271, 0.9877, 0.0015], ["Si", 0.0268, 0.7429, 0.0039], ["Si", 0.2438, 0.5436, 0.9961], ["Si", 0.5103, 0.225, 0.9983], ["Si", 0.7288, 0.0309, 0.0014], ["Si", 0.4863, 0.7818, 0.0083], ["Si", 0.7705, 0.4822, 0.9933], ["Mg", 0.0348, 0.7558, 0.9133], ["O", 0.8042, 0.8242, 0.8029], ["Mg", 0.9486, 0.1272, 0.7789], ["O", 0.0715, 0.613, 0.8098], ["O", 0.921, 0.9554, 0.7579], ["Mg", 0.0372, 0.9632, 0.6421], ["O", 0.988, 0.4749, 0.5349], ["O", 0.8694, 0.1743, 0.5746], ["O", 0.7845, 0.9726, 0.9596], ["B", 0.5475, 0.3943, 0.7766], ["O", 0.5823, 0.8823, 0.6538], ["B", 0.6147, 0.9467, 0.6838], ["Mg", 0.3874, 0.842, 0.9319], ["O", 0.6344, 0.4933, 0.633], ["Mg", 0.1391, 0.4735, 0.7807], ["B", 0.7476, 0.4634, 0.7983], ["O", 0.5305, 0.3827, 0.5395], ["B", 0.8404, 0.1883, 0.8559], ["Mg", 0.1915, 0.4508, 0.6091], ["O", 0.9279, 0.7403, 0.7503], ["B", 0.1866, 0.9047, 0.8948], ["O", 0.303, 0.435, 0.8737], ["B", 0.4421, 0.2924, 0.5399], ["O", 0.0262, 0.0505, 0.4575], ["B", 0.887, 0.0552, 0.5769], ["O", 0.0642, 0.94, 0.8964], ["O", 0.4717, 0.1841, 0.5597], ["O", 0.1104, 0.9633, 0.6989], ["O", 0.7969, 0.7207, 0.6693], ["Mg", 0.0932, 0.852, 0.7473], ["O", 0.8708, 0.37, 0.9798], ["O", 0.0906, 0.5798, 0.9062], ["O", 0.7565, 0.5481, 0.8275], ["B", 0.1443, 0.5245, 0.7004], ["O", 0.5116, 0.6186, 0.6933], ["O", 0.9664, 0.6902, 0.54], ["O", 0.8635, 0.9342, 0.6638], ["O", 0.286, 0.0575, 0.5704], ["Mg", 0.5956, 0.4624, 0.6954], ["O", 0.9768, 0.785, 0.6308], ["O", 0.2206, 0.5248, 0.4927], ["O", 0.1985, 0.5543, 0.6629], ["Mg", 0.8945, 0.6639, 0.8174], ["O", 0.8027, 0.9579, 0.5745], ["O", 0.0516, 0.3133, 0.7688], ["O", 0.2435, 0.0313, 0.9555], ["O", 0.3684, 0.8701, 0.9929], ["B", 0.0133, 0.5816, 0.5567], ["Mg", 0.4259, 0.5369, 0.8427], ["O", 0.3224, 0.5301, 0.953], ["O", 0.2369, 0.7889, 0.7079], ["O", 0.4798, 0.9803, 0.5817], ["B", 0.1675, 0.6943, 0.814], ["O", 0.022, 0.4993, 0.7059], ["O", 0.5918, 0.0913, 0.4289], ["O", 0.9807, 0.8197, 0.9645], ["O", 0.0115, 0.0073, 0.5836], ["O", 0.0779, 0.5799, 0.5914], ["Mg", 0.6048, 0.3062, 0.8652], ["O", 0.2293, 0.7122, 0.4551], ["O", 0.7856, 0.4503, 0.6818], ["B", 0.1197, 0.2558, 0.7981], ["Mg", 0.6622, 0.4426, 0.5725], ["O", 0.438, 0.6883, 0.8892], ["O", 0.9128, 0.4532, 0.8935], ["B", 0.2429, 0.3316, 0.8608], ["O", 0.2352, 0.2291, 0.8835], ["Mg", 0.341, 0.6369, 0.7035], ["B", 0.4814, 0.0276, 0.785], ["O", 0.4945, 0.9801, 0.9192], ["Mg", 0.9436, 0.3359, 0.5757], ["B", 0.8743, 0.8101, 0.6557], ["O", 0.6701, 0.6019, 0.5404], ["O", 0.4342, 0.2538, 0.9566], ["O", 0.8851, 0.8734, 0.4296], ["O", 0.1117, 0.1348, 0.8054], ["O", 0.1919, 0.3398, 0.8211], ["O", 0.8174, 0.4158, 0.6073], ["Mg", 0.9337, 0.8328, 0.5721], ["Mg", 0.3557, 0.1194, 0.9163], ["O", 0.6494, 0.7272, 0.8886], ["O", 0.7596, 0.6917, 0.4602], ["O", 0.5182, 0.8203, 0.8367], ["Mg", 0.3944, 0.4897, 0.513], ["B", 0.36, 0.631, 0.5744], ["O", 0.3071, 0.7245, 0.5948], ["Mg", 0.6166, 0.686, 0.6502], ["B", 0.5377, 0.7476, 0.8696], ["O", 0.1205, 0.3084, 0.5833], ["Mg", 0.6628, 0.8799, 0.9267], ["Mg", 0.1593, 0.3683, 0.5222], ["Mg", 0.9664, 0.0008, 0.9464], ["O", 0.3333, 0.3151, 0.5216], ["O", 0.8125, 0.4636, 0.7634], ["O", 0.1344, 0.6454, 0.9882], ["B", 0.8165, 0.3617, 0.4595], ["O", 0.7519, 0.253, 0.4577], ["B", 0.1714, 0.6041, 0.4666], ["Mg", 0.1489, 0.7012, 0.6275], ["Mg", 0.906, 0.2904, 0.9166], ["O", 0.1882, 0.1904, 0.4438], ["O", 0.9115, 0.6656, 0.8795], ["O", 0.3254, 0.5133, 0.5759], ["B", 0.5597, 0.051, 0.8904], ["O", 0.5057, 0.1581, 0.8778], ["O", 0.6086, 0.7413, 0.5921], ["O", 0.8453, 0.1921, 0.7328], ["Mg", 0.756, 0.5558, 0.8879], ["Mg", 0.8929, 0.596, 0.4952], ["B", 0.7547, 0.4524, 0.6407], ["Mg", 0.6758, 0.9265, 0.8264], ["Mg", 0.1161, 0.0964, 0.864], ["Mg", 0.2576, 0.6136, 0.8972], ["O", 0.22, 0.7943, 0.9122], ["B", 0.5827, 0.6694, 0.5597], ["O", 0.7151, 0.5392, 0.9514], ["O", 0.2242, 0.5282, 0.7327], ["O", 0.6693, 0.0003, 0.8789], ["O", 0.6528, 0.3667, 0.8049], ["O", 0.1613, 0.8143, 0.8007], ["O", 0.9169, 0.3768, 0.4336], ["O", 0.9533, 0.1652, 0.8733], ["Mg", 0.3289, 0.8983, 0.5976], ["O", 0.7633, 0.2558, 0.8804], ["O", 0.2091, 0.8853, 0.6418], ["Mg", 0.3994, 0.3922, 0.9231], ["O", 0.2675, 0.9705, 0.8715], ["O", 0.5704, 0.3416, 0.7398], ["O", 0.5901, 0.0676, 0.7903], ["Mg", 0.9108, 0.3582, 0.726], ["O", 0.5394, 0.7559, 0.9622], ["Mg", 0.6478, 0.5676, 0.4821], ["Mg", 0.8719, 0.6047, 0.7102], ["Mg", 0.3304, 0.8563, 0.8252], ["O", 0.3779, 0.9795, 0.7821], ["Mg", 0.6994, 0.2132, 0.7694], ["B", 0.4107, 0.079, 0.5689], ["O", 0.6503, 0.0134, 0.7125], ["B", 0.0983, 0.149, 0.4699], ["O", 0.457, 0.4603, 0.7914], ["O", 0.086, 0.201, 0.5069], ["O", 0.4599, 0.6532, 0.5463], ["O", 0.9912, 0.1817, 0.9587], ["Mg", 0.6377, 0.9182, 0.5927], ["B", 0.1959, 0.8821, 0.6838], ["B", 0.8772, 0.8413, 0.7699], ["O", 0.6231, 0.1298, 0.9869], ["O", 0.0495, 0.5803, 0.4508], ["O", 0.5441, 0.4609, 0.8903], ["O", 0.4928, 0.526, 0.4605], ["B", 0.9774, 0.5577, 0.8922], ["O", 0.8128, 0.1562, 0.8163], ["O", 0.3596, 0.3621, 0.4258], ["Mg", 0.8315, 0.0307, 0.7108], ["Mg", 0.131, 0.1401, 0.5617], ["Mg", 0.556, 0.6043, 0.9309], ["O", 0.278, 0.6616, 0.8321], ["O", 0.783, 0.4524, 0.4847], ["O", 0.3931, 0.8906, 0.4287]]}, "definitions": "The barrier for holes is the channel's valence edge less the insulator's, and that for electrons is the insulator's conduction edge less the channel's. By our own rule, the glass's valence edge passes over one filled level for every 20 anions, which in oxides usually puts it 0.2 to 0.7 eV under the highest, and with nitrogen can put it further. Its conduction edge passes over up to as many empty levels that are spread over fewer than ten atoms.", "run_times": ["r²SCAN and HSE06 on the channel's crystal in our DFT code (8 atoms): 26 s on 16 vCPUs (Intel Xeon).", "melt, quench and vibrations of the glass with PET-MAD, 6 runs (132 atoms): 3,853 to 4,611 s each on 4 vCPUs (AMD EPYC).", "r²SCAN relaxation of the glass in our DFT code, 6 runs (132 atoms): 146 to 517 s each on 16 vCPUs (AMD EPYC, Intel Xeon).", "levels of the glass in our DFT code, once with HSE06 and twice with dielectric-dependent PBE0, 6 runs (132 atoms): 343 to 592 s each on 16 vCPUs (Intel Xeon).", "melt and quench of the insulator on the channel with PET-MAD, 10 runs (247 atoms): 493 to 1,513 s each on 16 vCPUs (AMD EPYC, Intel Xeon).", "r²SCAN relaxation of the stack in our DFT code, 10 runs (247 atoms): 98 to 249 s each on 16 vCPUs (AMD EPYC, Intel Xeon)."]}